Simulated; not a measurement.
{"formula": "Ba2ZnB2S6", "space_group": "C2/m", "property": "spin–orbit splittings at the band edges", "method": {"name": "r²SCAN with spin–orbit coupling", "program": "dft", "known_error": "In our tests on 11 semiconductors with no atom heavier than tellurium, r²SCAN's split-off energies were typically 5% under the measured ones (in Carrier and Wei, arXiv:cond-mat/0403409), while its gaps are usually too narrow, and its spin splittings have had only one test against measurement (Sakano et al., arXiv:1205.3005)."}, "notes": ["The bands, and so the gap, were made self-consistent with spin–orbit coupling, with no atom moved.", "The crystal has an inversion, which with time reversal keeps every level twofold, so no band's spins are split.", "Coordinates of k are in the reciprocal axes of the conventional cell.", "The remaining notes are on the crystal's structure and ground state.", "The gap in r²SCAN is typically 20 to 30% too narrow, by our tests."], "values": {"r²SCAN_gap_without_the_coupling_eV": 1.43, "r²SCAN_gap_with_the_coupling_eV": 1.43, "valence_top_at": "zone-boundary point k = (0, 0, 0.5)", "conduction_bottom_at": "near k = (0.29, 0, −0.22)", "valence_spin_splitting_meV": 0, "valence_spin_splitting_coefficient_α_eV_Å": 0, "conduction_spin_splitting_meV": 0, "conduction_spin_splitting_coefficient_α_eV_Å": 0}, "structure": {"cell": {"a": 11.6, "b": 6.363, "c": 7.447, "beta": 115.45}, "sites": [["Ba", "4i", 0.1999, 0, 0.7003], ["Zn", "2a", 0, 0, 0], ["B", "4i", 0.4537, 0, 0.2274], ["S", "4i", 0.2869, 0, 0.171], ["S", "8j", 0.0444, 0.2536, 0.2702]], "relaxed_in": "r²SCAN", "starting_structure": "a calculated one from the Alexandria database"}, "ground_state": {"method": "r²SCAN", "program": "dft", "energy_above_hull_meV_per_atom": 91, "magnetic_order": "none"}, "notes_on_the_results": {"notes": ["Without the coupling, neither edge is a threefold level that lies clear of the other bands, so no split-off energy is given."]}, "run_times": {"this_property": ["r²SCAN+SOC single point with band energies (11 atoms, 36 k-points, with a search for the band edges over many further k-points): 15 s on 16 vCPUs (AMD EPYC)."]}}